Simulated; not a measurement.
{"formula": "CuOsF6", "space_group": "P-31c", "property": "Mössbauer parameters", "of": {"nucleus": "189Os"}, "method": {"name": "r²SCAN", "program": "dft", "known_error": "These runs use the DFT code's usual PAW data, as the ground state did."}, "notes": ["The parameters are for atoms at rest. Velocities are for the γ ray of 36.2 keV. They are calculated without the U, on the structure and in the magnetic order that r²SCAN+U gave. The coupling is eQVzz, for the ground level's tabulated quadrupole moment Q of +860 mb (Stone, IAEA, INDC(NDS)-0833, 2021).", "The hyperfine field rests on the calculated magnetic order, leaves out its orbital and dipolar parts, which can be as large, and isn't given as a value. It has hardly been tested at this nucleus, and may be several times off.", "The isomer shift is against a source of ¹⁸⁹Ir, from the density at the nucleus by a straight line that is fitted to the measured shifts of 5 sites. So few sites, none of them in an alloy, make the known error itself unsure, and three of them are complex ions, which we calculated in salts of our own choice. We haven't compared this nucleus's calculated couplings with measured ones.", "Spin–orbit coupling is left out, which can move the gradients at and beside Os. In our tests it moved some heavy elements' by next to nothing, and Bi's in Bi₂Se₃ by over half.", "The gradients are those of the magnetic state, whose order, uneven filling of the orbitals or slight distortion can give a site a gradient or an asymmetry that the structure's symmetry forbids.", "The gradient at Os depends on how its open d shell is filled, which spin–orbit coupling, left out here, can change. In our tests on four salts of Fe with nearly degenerate d orbitals, the splittings were mostly 1.6 to 3 times too large.", "The remaining notes are on the crystal's structure and ground state.", "The ground state's two gaps alone don't show whether spin–orbit coupling has inverted the bands.", "With spin–orbit coupling a gap in r²SCAN+U is usually too narrow, unless the bands are inverted, so it needn't be nearer the real one than the gap without.", "The magnetic orders were compared without spin–orbit coupling, which is strong on Os, and can change which is lowest.", "r²SCAN+U can choose the wrong magnetic order, or give one to a crystal that really has none."], "caution": "The crystal's structure or ground state is in some doubt; see the notes after the results.", "structure": {"cell": {"a": 4.999, "c": 9.574}, "sites": [["Cu", "2c", "1/3", "2/3", 0.25], ["Os", "2b", 0, 0, 0], ["F", "12i", 0.0054, 0.3117, 0.1164]], "relaxed_in": "r²SCAN+U (U = 3 eV on Cu)", "starting_structure": "a calculated one from the Alexandria database"}, "values": {"sites": {"Os": {"isomer_shift_mm_per_s": 0.87, "quadrupole_coupling_mm_per_s": 3.66, "Vzz_1e21_V_per_m2": 5.15, "asymmetry": 0, "Vzz_axis": "along c", "contact_hyperfine_field_T": null}}}, "ground_state": {"method": "r²SCAN+U", "program": "dft", "energy_above_hull_meV_per_atom": 29, "magnetic_order": "ferromagnetic"}, "notes_on_the_results": {"notes": ["At Os the calculation gives a contact hyperfine field of −114.0 T, counted as positive along the crystal's net spin moment.", "By Löwdin's projections in the DFT code, Os's d orbitals hold 5.49 electrons, and dxy + dx²−y² − (dxz + dyz)/2 − dz² is +0.11, with z along the axis of Vzz. These counts move charge from anions to cations, so they compare only between sites with like neighbours, and to about 0.03 electron. A positive imbalance makes Vzz more positive, but uneven p orbitals, which aren't counted, often outweigh it.", "The remaining notes are on the crystal's structure and ground state.", "Another structure of this formula, one from Alexandria in space group P-1, lies 5 meV per atom below the crystal.", "The electrons with a U may settle in several states, and this is the lowest that a search found in this cell.", "The crystal has moments on Os, which has no U, and in our tests on such compounds the gap in r²SCAN+U was typically a third of HSE06's."]}, "run_times": {"this_property": ["r²SCAN single point with electric field gradients (16 atoms, 180 k-points, spin-polarised): 1.9 min on 16 vCPUs (Intel Xeon).", "r²SCAN single point (16 atoms, 48 k-points, spin-polarised): 2.4 min on 4 vCPUs (Intel Xeon).", "r²SCAN single point, 2 runs (16 atoms, 180 k-points, spin-polarised): 2.1 to 2.2 min each on 16 vCPUs (Intel Xeon).", "Together these used 1.8 vCPU-hours."]}}